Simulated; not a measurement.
{"formula": "RbBa2(N3)5", "space_group": "P2/c", "property": "phonon spectrum", "method": {"name": "harmonic phonons by finite displacements in r²SCAN", "program": "The DFT code for the forces and phonopy 4.13 for the interpolation, with our own scripts for the force constants and sums", "known_error": "In our tests of r²SCAN on insulators without moments, the highest optical frequency at Γ, without any longitudinal shift, was typically 1.3% from the measured one (91 crystals) and the entropy at 298 K 1.2% (62), with nine in ten within about 6 and 4%, but one soft polar mode was 30% too low."}, "notes": ["The force constants are from frozen waves at 8 distinct wavevectors, on a superlattice that is at least 11 Å across.", "The LO–TO splitting is from Born charges and ε∞ found by perturbation theory with r²SCAN.", "The optical frequencies at Γ are without the shift of the longitudinal modes.", "The sums over the modes are given whether or not the crystal survives to each temperature, and leave out anharmonicity and thermal expansion.", "An instability between the calculated wavevectors could be missed, as could a weak one to a uniform strain.", "The Debye temperature is that of a Debye spectrum with the same mean frequency, and can lie far from the usual one, which rests on the sound waves.", "The dispersion's lines are in the reciprocal axes of the conventional cell, and run from Γ up to the wave that doubles the primitive cell. A point with * is interpolated, which is least sure for the lowest branches, and can make a real mode imaginary. At ζ = 0 the longitudinal modes have their shift for that direction. Only the lowest and the highest modes are listed, and … stands for the rest.", "Wavevectors q are in the reciprocal axes of the conventional cell.", "The remaining notes are on the crystal's structure and ground state.", "r²SCAN makes azides too stable beside N₂. So an azide can seem stable though the real one would release energy by giving off N₂.", "The gap in r²SCAN is typically 20 to 30% too narrow, by our tests."], "structure": {"cell": {"a": 8.705, "b": 5.642, "c": 14.606, "beta": 126.47}, "sites": [["Rb", "2e", 0, 0.0785, 0.25], ["Ba", "4g", 0.3126, 0.4974, 0.0502], ["N", "2a", 0, 0, 0], ["N", "2d", 0.5, 0, 0], ["N", "2f", 0.5, 0.0046, 0.25], ["N", "2f", 0.5, 0.2122, 0.25], ["N", "2f", 0.5, 0.7968, 0.25], ["N", "4g", 0.0889, 0.4937, 0.1365], ["N", "4g", 0.1336, 0.0037, 0.9985], ["N", "4g", 0.1626, 0.4398, 0.7305], ["N", "4g", 0.2353, 0.3751, 0.8239], ["N", "4g", 0.4277, 0.1733, 0.4468]], "relaxed_in": "r²SCAN", "starting_structure": "a measured one from the Crystallography Open Database"}, "values": {"has_imaginary_modes": false, "highest_frequency_cm-1": 2209, "optical_frequencies_at_gamma_cm-1": [31, 46, 49, 51, 53, 55, 66, 71, 72, 73, 80, 84, 85, 94, 94, 95, 96, 103, 103, 104, 109, 111, 114, 116, 118, 120, 121, 125, 127, 131, 136, 137, 140, 141, 145, 151, 157, 160, 161, 163, 164, 166, 169, 169, 172, 173, 176, 178, 184, 184, 186, 194, 194, 195, 197, 203, 206, 210, 214, 224, 227, 230, 232, 238, 246, 635, 635, 649, 649, 650, 650, 651, 651, 656, 656, 658, 658, 661, 662, 667, 668, 669, 669, 673, 674, 1367, 1368, 1381, 1381, 1381, 1382, 1388, 1388, 1399, 1399, 2108, 2112, 2124, 2128, 2132, 2141, 2146, 2149, 2156, 2184], "highest_longitudinal_frequency_at_gamma_cm-1": 2208, "frequencies_at_zone_boundary_cm-1": {"q = (0, 0, 1/2)": [25, 25, 27, 27, 49, 49, 58, 58, 61, 61, 64, 64, 75, 75, 85, 85, 88, 88, 94, 94, 102, 102, 110, 110, 116, 116, 117, 117, 125, 125, 128, 128, 134, 134, 138, 138, 147, 147, 155, 155, 161, 161, 167, 167, 169, 169, 172, 172, 178, 178, 181, 181, 186, 186, 197, 197, 201, 201, 201, 201, 216, 216, 225, 225, 232, 232, 242, 242, 635, 635, 649, 649, 650, 650, 651, 651, 656, 656, 658, 658, 662, 662, 668, 668, 669, 669, 674, 674, 1368, 1368, 1381, 1381, 1382, 1382, 1388, 1388, 1399, 1399, 2115, 2115, 2122, 2122, 2142, 2142, 2152, 2152, 2186, 2186], "q = (1/2, 0, 1/2)": [30, 30, 35, 35, 44, 44, 62, 62, 67, 67, 69, 69, 75, 75, 84, 84, 93, 93, 100, 100, 102, 102, 105, 105, 112, 112, 118, 118, 122, 122, 127, 127, 135, 135, 137, 137, 141, 141, 151, 151, 161, 161, 164, 164, 167, 167, 171, 171, 177, 177, 181, 181, 190, 190, 196, 196, 204, 204, 206, 206, 216, 216, 224, 224, 231, 231, 241, 241, 635, 635, 649, 649, 650, 650, 651, 651, 657, 657, 658, 658, 661, 661, 667, 667, 670, 670, 674, 674, 1368, 1368, 1381, 1381, 1382, 1382, 1388, 1388, 1399, 1399, 2120, 2120, 2130, 2130, 2139, 2139, 2148, 2148, 2166, 2166], "q = (1/2, 0, 0)": [35, 38, 38, 41, 45, 50, 52, 54, 63, 66, 71, 74, 76, 79, 83, 83, 90, 94, 94, 98, 99, 103, 109, 111, 112, 112, 116, 118, 121, 125, 127, 130, 130, 132, 135, 140, 144, 147, 150, 154, 156, 157, 160, 162, 169, 170, 173, 175, 176, 177, 181, 187, 187, 188, 196, 198, 199, 204, 204, 209, 216, 220, 222, 223, 231, 236, 236, 244, 635, 635, 649, 649, 650, 650, 651, 651, 656, 657, 658, 659, 661, 661, 667, 667, 669, 670, 674, 674, 1367, 1368, 1381, 1381, 1381, 1382, 1388, 1388, 1399, 1399, 2111, 2121, 2126, 2135, 2141, 2144, 2148, 2150, 2167, 2169], "q = (0, 1/2, 0)": [39, 40, 46, 50, 54, 61, 64, 64, 67, 69, 70, 76, 80, 80, 84, 85, 90, 91, 91, 92, 94, 102, 102, 106, 110, 111, 115, 117, 123, 128, 130, 133, 136, 140, 147, 148, 150, 150, 153, 154, 158, 160, 161, 163, 165, 166, 167, 171, 173, 176, 180, 184, 184, 186, 190, 193, 195, 204, 205, 206, 216, 217, 218, 219, 223, 245, 249, 279, 634, 634, 649, 649, 650, 651, 651, 652, 656, 656, 658, 658, 661, 661, 667, 667, 670, 670, 673, 673, 1367, 1367, 1381, 1381, 1381, 1382, 1388, 1389, 1399, 1399, 2105, 2112, 2128, 2129, 2132, 2135, 2138, 2168, 2179, 2209], "q = (1/2, 1/2, 0)": [43, 45, 47, 57, 61, 63, 67, 67, 68, 69, 72, 73, 74, 80, 83, 85, 90, 91, 93, 94, 96, 102, 103, 106, 114, 115, 120, 120, 123, 127, 128, 129, 132, 137, 143, 145, 147, 147, 153, 153, 154, 158, 162, 166, 168, 170, 171, 172, 173, 175, 178, 178, 183, 186, 188, 194, 196, 199, 202, 207, 211, 218, 222, 227, 227, 239, 262, 266, 634, 634, 649, 649, 650, 650, 651, 652, 656, 656, 658, 658, 661, 661, 667, 667, 670, 670, 673, 673, 1367, 1367, 1381, 1381, 1381, 1382, 1388, 1388, 1399, 1399, 2110, 2111, 2124, 2126, 2135, 2142, 2144, 2163, 2178, 2194], "q = (0, 1/2, 1/2)": [46, 46, 47, 47, 57, 57, 65, 65, 66, 66, 75, 75, 79, 79, 83, 83, 90, 90, 93, 93, 98, 98, 103, 103, 110, 110, 116, 116, 123, 123, 129, 129, 140, 140, 148, 148, 155, 155, 156, 156, 159, 159, 162, 162, 164, 164, 165, 165, 174, 174, 179, 179, 187, 187, 192, 192, 198, 198, 208, 208, 213, 213, 222, 222, 227, 227, 270, 270, 634, 634, 649, 649, 650, 650, 652, 652, 656, 656, 658, 658, 661, 661, 667, 667, 670, 670, 673, 673, 1367, 1367, 1381, 1381, 1382, 1382, 1389, 1389, 1399, 1399, 2108, 2108, 2128, 2128, 2134, 2134, 2148, 2148, 2198, 2198], "q = (1/2, 1/2, 1/2)": [47, 47, 56, 56, 57, 57, 65, 65, 70, 70, 72, 72, 75, 75, 85, 85, 90, 90, 96, 96, 97, 97, 105, 105, 114, 114, 122, 122, 126, 126, 133, 133, 136, 136, 139, 139, 143, 143, 149, 149, 161, 161, 164, 164, 170, 170, 171, 171, 175, 175, 180, 180, 182, 182, 193, 193, 197, 197, 204, 204, 215, 215, 222, 222, 236, 236, 263, 263, 634, 634, 649, 649, 650, 650, 652, 652, 656, 656, 658, 658, 661, 661, 667, 667, 670, 670, 673, 673, 1367, 1367, 1381, 1381, 1382, 1382, 1388, 1388, 1399, 1399, 2110, 2110, 2128, 2128, 2134, 2134, 2156, 2156, 2187, 2187]}, "dispersion_cm-1": {"(ζ, 0, 0)": {"ζ = 0": [0, 0, 0, 31, 46, 49, 51, 53, 55, 66, 71, 73, 73, 80, 85, 86, 94, "…", 2141, 2149, 2156, 2167, 2184], "ζ = 1/4*": [24, 27, 38, 39, 40, 48, 50, 55, 58, 64, 69, 73, 75, 76, 83, "…", 2142, 2146, 2153, 2168, 2179], "ζ = 1/2": [35, 38, 38, 41, 45, 50, 52, 54, 63, 66, 71, 75, 76, 79, 83, "…", 2144, 2148, 2150, 2167, 2169]}, "(0, ζ, 0)": {"ζ = 0": [0, 0, 0, 31, 46, 49, 51, 53, 55, 66, 71, 72, 73, 80, 84, 85, 94, "…", 2141, 2146, 2149, 2184, 2208], "ζ = 1/4*": [22, 29, 38, 50, 51, 55, 56, 59, 61, 63, 73, 74, 74, 74, 81, "…", 2139, 2142, 2159, 2180, 2209], "ζ = 1/2": [39, 40, 46, 50, 54, 61, 64, 64, 67, 69, 70, 76, 80, 80, 84, "…", 2135, 2138, 2168, 2179, 2209]}, "(0, 0, ζ)": {"ζ = 0": [0, 0, 0, 32, 46, 49, 51, 54, 55, 66, 71, 72, 73, 80, 85, 85, 94, "…", 2141, 2149, 2156, 2184, 2188], "ζ = 1/4*": [13, 14, 30, 32, 39, 50, 52, 54, 57, 67, 68, 73, 75, 78, 83, "…", 2141, 2150, 2155, 2184, 2187], "ζ = 1/2": [25, 25, 27, 27, 49, 49, 57, 57, 61, 61, 64, 64, 75, 75, 85, 85, 88, 88, 94, 94, 102, 102, 110, 110, 116, 116, 117, 117, 125, 125, "…", 2115, 2115, 2122, 2122, 2142, 2142, 2152, 2152, 2186, 2186]}}, "density_of_states": {"bin_width_cm-1": 200, "percent_of_modes": [53, 10, 0, 19, 0, 0, 9, 0, 0, 0, 9, 0]}, "mean_frequency_cm-1": 535, "mean_frequency_by_element_cm-1": {"Rb": 73, "Ba": 89, "N": 625}, "debye_temperature_of_the_mean_frequency_K": 1026, "widest_gap_cm-1": 706, "branch_groups": [{"branches": 68, "range_cm-1": [0, 279], "kinetic_energy_percent": {"N": 74, "Ba": 18}}, {"branches": 2, "range_cm-1": [634, 635], "kinetic_energy_percent": {"N": 100}}, {"branches": 18, "range_cm-1": [649, 675], "kinetic_energy_percent": {"N": 100}}, {"branches": 2, "range_cm-1": [1367, 1368], "kinetic_energy_percent": {"N": 100}}, {"branches": 4, "range_cm-1": [1380, 1382], "kinetic_energy_percent": {"N": 100}}, {"branches": 2, "range_cm-1": [1388, 1389], "kinetic_energy_percent": {"N": 100}}, {"branches": 2, "range_cm-1": [1398, 1399], "kinetic_energy_percent": {"N": 100}}, {"branches": 10, "range_cm-1": [2105, 2209], "kinetic_energy_percent": {"N": 100}}], "zero_point_energy_meV_per_atom": 99.4, "vibrational_free_energy_meV_per_atom": {"50 K": 99, "100 K": 96, "200 K": 81, "298 K": 58, "600 K": -43, "1000 K": -227}, "vibrational_entropy_J_per_K_mol_atoms": {"50 K": 3.3, "100 K": 9.3, "200 K": 18.6, "298 K": 25.1, "600 K": 38.4, "1000 K": 49.5}, "isochoric_heat_capacity_J_per_K_mol_atoms": {"50 K": 5.9, "100 K": 11.3, "200 K": 15.3, "298 K": 17.3, "600 K": 20.7, "1000 K": 22.7}, "isochoric_specific_heat_at_298_K_J_per_g_K": 0.547, "mean_on_site_force_constant_N_per_m": {"Rb": 32, "Ba": 79, "N": 688}, "rms_displacement_along_one_axis_at_298_K_Å": {"Rb": 0.161, "Ba": 0.117, "N": 0.153}, "rms_displacement_along_one_axis_at_0_K_Å": {"Rb": 0.056, "Ba": 0.042, "N": 0.075}, "rms_displacement_by_axis_at_298_K_Å": {"Rb": {"a": 0.193, "b": 0.143, "c": 0.17}, "Ba": {"a": 0.118, "b": 0.12, "c": 0.11}, "N": {"a": 0.16, "b": 0.151, "c": 0.15}}}, "ground_state": {"method": "r²SCAN", "program": "dft", "energy_above_hull_meV_per_atom": 49, "magnetic_order": "none"}, "notes_on_the_results": {"notes": ["The zone's boundary is listed only where a wave doubles the cell. The softest mode there has 48% of its kinetic energy on Ba, 36% on N and 16% on Rb, and moves the atoms mostly along b."]}, "run_times": {"this_property": ["r²SCAN single point, 261 runs: from 12 s (36 atoms, 32 k-points) to 36 s (72 atoms, 16 k-points) on 16 vCPUs (AMD EPYC), summing to 98 min.", "r²SCAN DFPT permittivity and Born charges with their ground state (36 atoms, 18 k-points, further k-points of its own for the field's response): 29 s on 16 vCPUs (AMD EPYC).", "phonopy, phonon spectrum and thermal properties from given force constants (36 atoms): 10 s on 4 vCPUs (AMD EPYC).", "phonopy, phonon density of states from given force constants (36 atoms): 4 s on 4 vCPUs (AMD EPYC).", "phonopy, phonon dispersion from given force constants (36 atoms): 2 s on 4 vCPUs (AMD EPYC).", "Together these used 26 vCPU-hours."]}}